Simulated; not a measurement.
{"material": "amorphous SiO₂/largely crystalline HfO₂ with an oxide layer of 75% Be and 25% In", "family": "dipole layers between amorphous silica and largely crystalline hafnia", "design": {"dopant": "In", "codopant": "Be", "share": 75}, "added_cations_1e14_per_cm2": {"Be": 5.44, "In": 1.81}, "method": "Learned potentials made this structure. NEP89 quenched the two films, and PET-MAD relaxed them, and then, with every mass set to 25 u, melted the middle of the stack at 5000 K, held it at 3200 K for 4.5 ps, cooled it to 1400 K in 9 ps and then to 100 K, and relaxed it. r²SCAN at 500 eV (PAW, Γ point, dipole correction) then relaxed it for up to 12 steps, towards 0.12 eV/Å. Atoms tagged 0 stayed where the potentials put them, and those tagged 2 moved as one body. The undoped stacks' and crystalline oxides' values were calculated beforehand in the DFT code, with the same PAW files. A threshold shift is the vacuum step of a blank, which is the same stack with a layer of HfO₂, less this stack's.", "check_against_measurements": "This method missed its check: for six elements, differences between mean shifts were 0.32 V off, where 0.25 was allowed and predicting no change gives 0.44. That supports a large change's direction, and not its size. The other quantities are unchecked. No measured shift was compared for Be. No measured shift was compared for In.", "limits": "There is no silicon channel, gate metal or fixed charge, and the layer was put at the interface by hand. The potentials have no explicit long-range electrostatics. PET-MAD's energies favour large dipoles more than r²SCAN's do, so it probably exaggerates differences between layers. The slab's free faces can set its gap. The melt's height is fixed by an assumed volume for each oxide, which the added thickness mostly repeats.", "note": "This is one small glass. Its step scatters from glass to glass by 0.6 to 1.2 V, depending on the layer, so only the mean of many is a prediction. A state's shares are as the DFT code divides it among the atoms, and another division would give other shares.", "zero_of_the_shifts": "The blank only adds HfO₂ to HfO₂, which should shift nothing, yet its vacuum step lies 0.26 ± 0.05 V from that of the stack with no layer, for an unknown cause. So the zero of these shifts is unsure by about that much, and those from the blank were mostly more negative than the measured ones.", "threshold_shift_of_all_cells_V": {"mean": 0.143, "standard_error": 0.076, "cells": 128, "mean_from_the_stack_with_no_layer": 0.407}, "r2SCAN": {"vacuum_step_hafnia_less_silica_eV": -0.88, "slab_gap_eV": 3.249, "highest_filled_state_shares": {"O": 0.95, "Si": 0.0, "Hf": 0.05, "Be": 0.0, "In": 0.0}, "lowest_empty_state_shares": {"O": 0.5, "Si": 0.02, "Hf": 0.06, "Be": 0.02, "In": 0.39}, "threshold_shift_V": -0.096, "largest_force_left_eV_per_angstrom": 0.099, "dopants": {"Be": {"effective_coordination_number": 3.25, "oxygen_bond_angstrom": 1.586, "share_of_its_oxygens_on_Si": 0.38, "share_of_its_oxygens_on_Hf": 0.62}, "In": {"effective_coordination_number": 4.44, "oxygen_bond_angstrom": 2.131, "share_of_its_oxygens_on_Si": 0.22, "share_of_its_oxygens_on_Hf": 0.67}}, "Si_O_Si_bridges": 43, "oxygens_on_one_Si": 10, "O_O_bonds": 0}, "structure_from_the_learned_potentials": {"cell_angstrom": [10.5, 10.5, 28.0], "elements": "O O O O O O Si O Si Si Si O O O O O Si Si Si O O O O O O Si Si Si O O O Si O O O O Si O O O O Si O O O O Si Si O O Si Si O O Si O O O O O Si Si Si Si O O O Si O O O Si O O Hf O O Hf O Hf O O O Hf O Hf O O O O Hf O Hf Hf Hf Hf O O O O O O Hf O O O Hf O Hf O O O O Hf O O Hf Hf O O O Hf O O Hf O Hf O O O Hf Hf O O O Hf Hf O O O O Hf O O O O O O Be Be O O O In Be In Be Be O Be O", "tags": "10111001101101000101001001100010000101111001000010001111001111100101010121112212222122111221211121121122211112112222121221122112211122122111222111111111111111111", "positions_angstrom": [[7.974, 2.661, 9.794], [5.072, 6.774, 6.415], [5.81, 5.686, 9.666], [9.239, 6.803, 12.367], [0.21, 5.478, 15.246], [7.881, 7.636, 6.078], [1.552, 8.604, 6.421], [5.627, 8.297, 10.457], [4.237, 5.319, 9.681], [4.148, 9.952, 6.253], [10.26, 9.804, 15.595], [3.56, 6.484, 10.572], [2.979, 3.093, 6.322], [3.812, 1.968, 12.348], [3.766, 5.393, 8.145], [9.77, 1.144, 8.51], [4.413, 2.364, 6.554], [5.746, 8.673, 12.013], [8.202, 1.289, 8.914], [3.969, 3.873, 10.377], [1.189, 4.68, 7.904], [5.832, 3.13, 6.246], [2.034, 0.06, 12.149], [2.469, 7.542, 7.285], [9.342, 5.638, 5.357], [2.019, 6.642, 11.051], [3.588, 0.458, 11.807], [9.357, 4.074, 5.804], [6.7, 7.83, 8.27], [0.802, 9.751, 7.284], [1.188, 6.639, 9.674], [0.252, 5.694, 8.765], [4.373, 0.968, 5.706], [9.897, 6.681, 7.765], [2.63, 5.498, 5.822], [7.9, 6.834, 10.369], [3.447, 0.871, 8.707], [8.016, 1.512, 12.153], [0.684, 9.909, 9.928], [6.069, 3.057, 11.691], [1.767, 5.547, 12.189], [7.42, 2.819, 6.526], [1.883, 1.278, 8.524], [9.996, 9.374, 12.176], [0.444, 3.66, 5.716], [4.423, 2.023, 8.142], [1.805, 4.212, 6.448], [0.62, 0.262, 8.523], [5.704, 10.212, 16.883], [3.784, 10.035, 7.846], [9.432, 7.019, 6.225], [6.34, 7.835, 6.692], [4.728, 9.902, 12.36], [9.796, 5.109, 9.957], [6.477, 7.159, 9.688], [0.734, 3.093, 17.008], [8.34, 2.939, 5.118], [7.462, 1.465, 7.459], [5.755, 7.372, 12.879], [3.792, 0.503, 10.22], [4.502, 3.356, 11.84], [8.819, 5.723, 11.097], [8.774, 8.401, 12.618], [3.541, 6.37, 6.87], [8.438, 3.956, 7.202], [7.732, 0.085, 9.838], [2.795, 9.296, 5.548], [7.622, 2.933, 11.34], [5.598, 9.187, 6.128], [1.761, 8.114, 11.678], [0.24, 7.899, 5.681], [0.99, 9.505, 11.457], [7.832, 3.092, 20.864], [3.327, 10.191, 17.91], [2.651, 6.358, 18.805], [8.259, 4.37, 11.794], [7.831, 10.093, 20.865], [3.993, 1.338, 21.361], [6.972, 0.272, 14.347], [1.328, 6.587, 22.456], [7.875, 1.34, 22.821], [10.36, 6.589, 21.062], [10.359, 3.089, 21.064], [7.892, 3.153, 18.721], [2.622, 4.838, 22.832], [1.328, 3.087, 22.457], [9.147, 8.379, 19.214], [2.779, 8.48, 16.277], [6.151, 2.536, 17.947], [7.875, 4.84, 22.82], [6.582, 3.087, 22.451], [3.839, 7.98, 19.196], [9.245, 4.838, 21.349], [2.121, 2.816, 18.762], [5.036, 4.472, 17.519], [10.107, 10.102, 18.593], [0.182, 1.338, 22.877], [8.715, 3.636, 16.94], [5.752, 4.343, 15.634], [5.436, 1.337, 22.882], [3.551, 2.906, 17.153], [8.362, 8.319, 14.2], [1.328, 10.087, 22.457], [0.181, 4.839, 22.878], [2.582, 6.591, 20.875], [6.669, 5.016, 18.523], [10.402, 4.91, 17.492], [9.131, 4.874, 19.178], [4.618, 1.266, 17.63], [10.358, 10.087, 21.066], [1.279, 4.666, 18.976], [0.79, 10.331, 16.731], [5.106, 10.088, 21.069], [6.582, 6.586, 22.45], [2.623, 1.341, 22.834], [5.435, 8.336, 22.882], [1.775, 6.996, 15.466], [9.245, 1.338, 21.349], [8.997, 1.397, 19.058], [2.58, 3.092, 20.874], [7.833, 6.591, 20.864], [7.839, 6.774, 18.73], [4.26, 4.515, 12.928], [2.623, 8.34, 22.831], [3.995, 8.337, 21.36], [1.316, 9.024, 18.735], [9.05, 6.504, 14.978], [5.435, 4.837, 22.882], [7.874, 8.339, 22.819], [8.019, 2.743, 14.546], [7.064, 9.411, 15.647], [4.636, 8.389, 17.364], [0.181, 8.336, 22.879], [5.106, 3.087, 21.069], [8.857, 6.478, 16.941], [6.582, 10.086, 22.451], [9.246, 8.337, 21.349], [1.251, 6.507, 17.329], [1.214, 1.046, 19.079], [5.74, 7.896, 15.575], [5.107, 6.587, 21.068], [3.993, 4.837, 21.361], [2.58, 10.094, 20.875], [3.812, 4.726, 19.228], [3.201, 6.219, 14.368], [6.454, 7.928, 18.129], [7.583, 5.408, 14.431], [9.971, 0.569, 14.626], [7.807, 0.156, 11.32], [2.958, 5.332, 13.116], [3.833, 1.63, 19.354], [7.434, 9.228, 12.024], [4.043, 6.263, 17.188], [9.767, 2.332, 15.693], [7.706, 1.452, 13.756], [5.376, 6.099, 14.434], [7.203, 4.0, 15.028], [2.038, 9.469, 17.29], [8.936, 9.644, 16.619], [2.232, 10.255, 19.289], [0.257, 8.336, 15.007]]}, "structure_after_r2SCAN": {"cell_angstrom": [10.5, 10.5, 28.0], "elements": "O O O O O O Si O Si Si Si O O O O O Si Si Si O O O O O O Si Si Si O O O Si O O O O Si O O O O Si O O O O Si Si O O Si Si O O Si O O O O O Si Si Si Si O O O Si O O O Si O O Hf O O Hf O Hf O O O Hf O Hf O O O O Hf O Hf Hf Hf Hf O O O O O O Hf O O O Hf O Hf O O O O Hf O O Hf Hf O O O Hf O O Hf O Hf O O O Hf Hf O O O Hf Hf O O O O Hf O O O O O O Be Be O O O In Be In Be Be O Be O", "tags": "10111001101101000101001001100010000101111001000010001111001111100101010121112212222122111221211121121122211112112222121221122112211122122111222111111111111111111", "positions_angstrom": [[8.011, 2.679, 9.77], [5.072, 6.774, 6.415], [5.821, 5.697, 9.665], [9.31, 6.849, 12.304], [0.441, 5.538, 15.318], [7.881, 7.636, 6.078], [1.552, 8.604, 6.421], [5.68, 8.303, 10.503], [4.246, 5.337, 9.682], [4.148, 9.952, 6.253], [10.496, 9.847, 15.693], [3.586, 6.534, 10.536], [2.979, 3.093, 6.322], [3.845, 1.984, 12.34], [3.766, 5.393, 8.145], [9.77, 1.144, 8.51], [4.413, 2.364, 6.554], [5.822, 8.699, 12.052], [8.202, 1.289, 8.914], [3.958, 3.903, 10.384], [1.189, 4.68, 7.904], [5.832, 3.13, 6.246], [2.08, 0.083, 12.142], [2.469, 7.542, 7.285], [9.342, 5.638, 5.357], [2.061, 6.66, 11.068], [3.635, 0.474, 11.803], [9.357, 4.074, 5.804], [6.7, 7.83, 8.27], [0.802, 9.751, 7.284], [1.192, 6.602, 9.709], [0.252, 5.694, 8.765], [4.373, 0.968, 5.706], [9.897, 6.681, 7.765], [2.63, 5.498, 5.822], [7.924, 6.849, 10.347], [3.447, 0.871, 8.707], [8.082, 1.58, 12.165], [0.701, 9.915, 9.923], [6.084, 3.027, 11.596], [1.901, 5.616, 12.268], [7.42, 2.819, 6.526], [1.883, 1.278, 8.524], [10.055, 9.42, 12.194], [0.444, 3.66, 5.716], [4.423, 2.023, 8.142], [1.805, 4.212, 6.448], [0.62, 0.262, 8.523], [6.009, 10.239, 17.009], [3.784, 10.035, 7.846], [9.432, 7.019, 6.225], [6.34, 7.835, 6.692], [4.785, 9.93, 12.367], [9.788, 5.099, 9.942], [6.493, 7.168, 9.698], [1.038, 3.133, 17.076], [8.34, 2.939, 5.118], [7.462, 1.465, 7.459], [5.849, 7.42, 12.95], [3.819, 0.506, 10.212], [4.535, 3.373, 11.831], [8.84, 5.752, 11.091], [8.854, 8.422, 12.639], [3.541, 6.37, 6.87], [8.438, 3.956, 7.202], [7.734, 0.117, 9.881], [2.795, 9.296, 5.548], [7.649, 2.962, 11.311], [5.598, 9.187, 6.128], [1.795, 8.145, 11.65], [0.24, 7.899, 5.681], [1.031, 9.537, 11.454], [8.136, 3.101, 20.971], [3.61, 10.219, 18.002], [2.959, 6.368, 18.903], [8.246, 4.409, 11.787], [8.136, 10.102, 20.972], [4.298, 1.348, 21.468], [7.15, 0.385, 14.393], [1.632, 6.597, 22.564], [8.18, 1.35, 22.929], [10.664, 6.599, 21.17], [10.664, 3.098, 21.172], [8.187, 3.168, 18.828], [2.927, 4.847, 22.94], [1.633, 3.097, 22.564], [9.441, 8.393, 19.312], [3.03, 8.489, 16.391], [6.446, 2.557, 18.041], [8.18, 4.849, 22.927], [6.887, 3.096, 22.558], [4.12, 8.003, 19.303], [9.55, 4.848, 21.456], [2.425, 2.839, 18.867], [5.338, 4.49, 17.62], [10.393, 10.119, 18.713], [0.486, 1.347, 22.984], [9.014, 3.637, 17.054], [6.002, 4.4, 15.697], [5.74, 1.346, 22.99], [3.844, 2.934, 17.255], [8.536, 8.352, 14.233], [1.633, 10.096, 22.564], [0.486, 4.848, 22.986], [2.886, 6.601, 20.982], [6.971, 5.016, 18.628], [10.699, 4.92, 17.605], [9.433, 4.874, 19.287], [4.901, 1.302, 17.718], [10.662, 10.097, 21.173], [1.577, 4.682, 19.084], [1.031, 10.313, 16.847], [5.411, 10.097, 21.177], [6.887, 6.596, 22.557], [2.927, 1.35, 22.941], [5.74, 8.346, 22.989], [2.008, 7.043, 15.555], [9.55, 1.348, 21.456], [9.295, 1.403, 19.165], [2.885, 3.102, 20.981], [8.137, 6.601, 20.971], [8.125, 6.792, 18.852], [4.363, 4.519, 12.932], [2.928, 8.35, 22.938], [4.299, 8.347, 21.467], [1.611, 9.049, 18.855], [9.303, 6.598, 15.129], [5.74, 4.847, 22.989], [8.179, 8.349, 22.926], [8.258, 2.827, 14.596], [7.298, 9.514, 15.676], [4.926, 8.436, 17.49], [0.486, 8.346, 22.986], [5.411, 3.097, 21.177], [9.144, 6.493, 17.079], [6.887, 10.096, 22.558], [9.55, 8.347, 21.456], [1.557, 6.498, 17.415], [1.528, 1.072, 19.19], [6.003, 7.965, 15.674], [5.411, 6.596, 21.175], [4.298, 4.847, 21.468], [2.885, 10.103, 20.982], [4.118, 4.734, 19.324], [3.42, 6.268, 14.427], [6.708, 7.906, 18.275], [7.842, 5.507, 14.54], [10.249, 0.616, 14.725], [7.856, 0.201, 11.365], [3.13, 5.403, 13.163], [4.155, 1.648, 19.452], [7.5, 9.259, 12.069], [4.356, 6.286, 17.291], [10.042, 2.412, 15.728], [7.863, 1.573, 13.788], [5.585, 6.187, 14.575], [7.44, 4.087, 15.057], [2.309, 9.479, 17.411], [9.146, 9.672, 16.666], [2.526, 10.27, 19.4], [0.456, 8.362, 15.107]]}, "run_times": ["melt and quench of 2 cells with the learned potential PET-MAD, 64 runs (161 atoms): 4,097 to 6,039 s each on 4 vCPUs (AMD EPYC).", "r²SCAN relaxation, 128 runs (161 atoms): 120 to 942 s each on 16 vCPUs (AMD EPYC, Intel Xeon).", "HSE06 single point, 4 runs (161 atoms): 430 to 622 s each on 16 vCPUs (AMD EPYC)."]}